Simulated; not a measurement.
{"formula": "Ti11O14", "space_group": "P-1", "property": "Bader charges", "method": {"name": "r²SCAN+U (U = 1.4 eV on Ti), with Bader's analysis of the density", "program": "our DFT code", "known_error": "In our tests on over 100 crystals, our DFT code's and VASP's mean charges of an element differed by 0.01 e in the median, and by about 0.3 e at most, in perchlorates, where our DFT code's match a calculation with all the electrons."}, "notes": ["Sites are numbered by element in the order of the structure's list, and are given only where an element's atoms differ by 0.05 e or more.", "A Bader charge is not an oxidation state: in a salt it's usually smaller, and in an alloy it also counts how the atoms share the space.", "Our own script averages the atoms' charges, and gives any maximum of the density on a bond between two like atoms of a non-metal or metalloid to those atoms.", "The remaining notes are on the crystal's structure and ground state.", "r²SCAN+U can choose the wrong magnetic order, or give one to a crystal that really has none.", "A U can give moments to a compound with one d electron that really has none, as it does the metal SrVO₃, and VO₂, whose ions really pair.", "With a U, an order of the d orbitals can distort a crystal far more than it really does."], "caution": "The crystal's structure or ground state is in some doubt; see the notes after the results.", "structure": {"cell": {"a": 5.144, "b": 5.173, "c": 10.763, "alpha": 85.24, "beta": 77, "gamma": 70.31}, "sites": [["Ti", "1a", 0, 0, 0], ["Ti", "2i", 0.0715, 0.4933, 0.8516], ["Ti", "2i", 0.2014, 0.5098, 0.5824], ["Ti", "2i", 0.2657, 0.0027, 0.4309], ["Ti", "2i", 0.3749, 0.4924, 0.2697], ["Ti", "2i", 0.4378, 0.0041, 0.1363], ["O", "2i", 0.0465, 0.7339, 0.4247], ["O", "2i", 0.1168, 0.2398, 0.2858], ["O", "2i", 0.1786, 0.7467, 0.1399], ["O", "2i", 0.2352, 0.2533, 0.0024], ["O", "2i", 0.3005, 0.753, 0.8628], ["O", "2i", 0.4055, 0.2369, 0.7183], ["O", "2i", 0.4847, 0.74, 0.5607]], "relaxed_in": "r²SCAN+U (U = 1.4 eV on Ti)", "starting_structure": "a calculated one from the Materials Project"}, "values": {"mean_charges_e": {"Ti": 1.81, "O": -1.42}, "charges_of_unlike_sites_e": {"Ti1": 1.97, "Ti2": 1.86, "Ti3": 1.75, "Ti4": 1.83, "Ti5": 1.75, "Ti6": 1.8, "O1": -1.44, "O2": -1.45, "O3": -1.37, "O4": -1.44, "O5": -1.38, "O6": -1.44, "O7": -1.45}, "mean_basin_volumes_Å3": {"Ti": 8.5, "O": 12.1}}, "ground_state": {"method": "r²SCAN+U", "program": "our DFT code", "energy_above_hull_meV_per_atom": 43, "magnetic_order": "antiferromagnetic"}, "notes_on_the_results": {"notes": ["The remaining notes are on the crystal's structure and ground state.", "The crystal's relaxation began in space group C2/m with 25 atoms in the primitive cell, and didn't keep that symmetry.", "The lowest calculated mixture of competing phases rests on the fitted energy of Ti, with which that metal's compounds are usually off by 0.1 eV for each of its atoms, and seldom by over 0.3. Alloys and other metal-rich compounds of Ti are left out in r²SCAN+U, and one of them might lower the mixture.", "Against the structure on which the magnetic orders were first compared, the lowest one's relaxation shifts atoms by up to 0.13 Å."]}, "run_times": {"this_property": ["Our DFT code, r²SCAN+U single point with Bader charges (50 atoms, 84 k-points, spin-polarised): 9.8 min on 16 vCPUs (Intel Xeon)."]}}